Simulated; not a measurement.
{"formula": "Cd2ZnSe2S", "space_group": "Cmc2_1", "property": "point defect", "of": {"defect": "Se on S's site"}, "method": {"name": "HSE06 supercell at one k-point, with the atoms held where r²SCAN+rVV10 left them after a search in PBEsol, and corrected for its size", "program": "VASP 6.6.1, with our DFT code for the band gap and the permittivities, and pydefect 0.10.1 for the correction"}, "notes": ["Charges from +2 to −2 were calculated, in a supercell of 48 atoms whose images lie 9.8 Å apart. There, at one mean-value k-point, away from Γ, VASP relaxed 15 defect structures with PBEsol, and then, with r²SCAN+rVV10, the best at each charge that the defect held. A relaxation stops, often at its first step in the second functional, once it is predicted to gain under 4 meV more in the first or 8 meV in the second, and that gain is counted. One that runs out of steps may have up to 50 meV left. The size correction (after Kumagai and Oba) uses a static permittivity of 9.2 to 9.8 by axis.", "VASP then ran HSE06 on one of the defect's structures and on the perfect cell, with the atoms held. Those are the states that were stable in r²SCAN or might become so, and the hybrid hasn't tested any other charge. The valence-band top is the perfect cell's highest level, moved by r²SCAN's step from its k-point to the true top, and the gap of 2.0 eV is HSE06's by our DFT code.", "An electron that might trap itself beside it wasn't sought. Only the nearest neighbours are listed, so longer bonds may be left out.", "The remaining notes are on the crystal's structure and ground state.", "The gap in r²SCAN+rVV10 is typically 20 to 30% too narrow, by our tests."], "values": {"host_band_gap_eV": 2.03, "stable_charges": [0], "transition_levels": []}, "structure": {"cell": {"a": 12.505, "b": 7.166, "c": 6.708}, "sites": [["Cd", "8b", 0.1588, 0.1754, 0], ["Zn", "4a", 0, 0.3515, 0.4833], ["Se", "8b", 0.1557, 0.1793, 0.6059], ["S", "4a", 0, 0.3563, 0.1348]], "relaxed_in": "r²SCAN+rVV10", "starting_structure": "a calculated one from the Alexandria database"}, "ground_state": {"method": "r²SCAN+rVV10", "program": "our DFT code", "energy_above_hull_meV_per_atom": 22, "magnetic_order": "none"}, "notes_on_the_results": {"notes": ["The defect is neutral at every Fermi level, with no level found in the gap. No positive state was found to be stable in the gap. No negative state was found to be stable in the gap.", "Counting from the valence-band top, the study from r²SCAN+rVV10's energies, in the same gap, has no level in the gap.", "At a charge of 0, it has 2 Zn at 2.43 Å and 2 Cd at 2.62 Å, where S had 2 Zn at 2.33 Å and 2 Cd at 2.54 Å."], "on_the_method": {"known_error": "This sort of defect wasn't checked systematically, but donors' levels deeper than 0.1 eV were 0.3 eV from measured ones on average, and anion vacancies' 0.5 eV."}}, "run_times": {"this_property": ["Our DFT code, r²SCAN single point, 2 runs (12 atoms): 9 s (36 k-points) and 20 s (128 k-points) on 4 vCPUs (AMD EPYC).", "Our DFT code, r²SCAN single point with band energies, 3 runs (12 atoms, 36 k-points): from 10 s (bands at 4 k-points) to 27 s (bands at 57 k-points) on 4 vCPUs (AMD EPYC), summing to 47 s.", "Our DFT code, HSE06 single point (12 atoms, 36 k-points): 69 s on 16 vCPUs (AMD EPYC).", "Our DFT code, r²SCAN single point with band energies (12 atoms, 64 k-points, bands at 4 k-points): 20 s on 4 vCPUs (AMD EPYC).", "Our DFT code, r²SCAN DFPT Γ-point phonons, permittivity and Born charges with their ground state (12 atoms, 72 k-points, 6×6×6 k-mesh for the density and further k-points of its own for the field's response): 2.7 min on 16 vCPUs (AMD EPYC).", "pydefect, finite-size charge corrections, 12 runs: 2 to 3 s each on 4 vCPUs, summing to 27 s.", "Its runs, timed or not, include those on the perfect crystal, and the semilocal search for the defect's structures."]}}